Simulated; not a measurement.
{"material": "Ni(001) on HfGeO₄(001) (scheelite structure)", "family": "metal films on oxides and halides", "design": {"metal": "Ni(001)", "substrate": "HfGeO4(001)"}, "interface": "Ni(001) on HfGeO₄(001) (scheelite structure)", "metal_structure": "fcc", "model": "A clean film on a clean face, at 0 K. It is strained to a common cell with at least six of its atoms to a layer, and never to a smaller one or a multiple of that, even where the two lattices match, so it usually meets the face at many different sites. The work of adhesion is the work to part them, or twice the metal's surface energy if that is less. The contact angle follows from it by the Young–Dupré equation.", "method": "r²SCAN+rVV10 with PAW at 450 eV, in the DFT code. The learned potential PET-MAD searched for the face's reconstruction and the film's placing, and DFT relaxed the lowest that it found, with the ceramic's lower half held and the film's outer layers rigid. There is no dipole correction. Each material's crystal and surface energy, and an insulator's band edges, were calculated once beforehand, and aren't among this design's timed runs.", "check_against_measurements": {"summary": "The work of adhesion was compared with published wetting, mostly read at second hand (Harding 1970, Ogino 1973, Li 1992, Gladkikh 2015, and others). Nearly all is of liquid drops, whose works were divided by 0.78, the median ratio of the liquids' measured tensions to the calculated surface energies. On 46 pairs, changes were 0.73 J/m² off, against 0.84 for predicting none, but changes of substrate alone were no better than predicting none, and Fe, Co and Ni on silica came out about 1 J/m² too low. So the least change is supported only for a change of metal. A single contact angle, fitted to all pairs, does better, at 0.60. Pairs that reacted in the laboratory were left out, though some are allowed here, such as Ti on MgO. The angle was not scored, and the height and the barrier are unchecked. Three pairs that were found later, on Y₂O₃ and BaTiO₃, were missed by 0.4 to 0.6 J/m², and leave those figures nearly as they are. Only 16 of the listed crystals were compared, so the rest are unchecked, as are films of Sb, Bi and compounds.", "properties": {"work of adhesion": {"bar": "missed, with an error in a change of 0.73 J/m² where at most 0.45 was allowed, and 73% of signs right where 80% were needed", "least_change_taken_as_resolved": "0.8 J/m²"}}, "failed": {"a work of adhesion's change between two substrates": "an error in a change of 0.68 J/m², against a bar of 0.45 and 0.60 for predicting no change"}}, "known_limit": "The work to part is the strained film's, while the metal's surface energy is the unstrained one. The contact angle, the cap on the work of adhesion and any interface energy therefore mix the two, and may be biased where the strain changes the film's area by over 5%, as it does in this cell. The size of that bias wasn't calculated.", "warnings": ["The pair was screened for reactions by a potential with no spin, which can miss this metal's."], "work_of_adhesion_J_per_m2": 1.56, "work_to_part_J_per_m2": 1.56, "work_to_part_before_sides_relax_J_per_m2": 3.07, "work_to_part_by_PET_MAD_J_per_m2": 1.11, "given_back_as_sides_relax_J_per_m2": {"film": 0.11, "ceramic": 1.4}, "contact_angle_degrees": 118, "metal_surface_energy_J_per_m2": 2.91, "ceramic_surface_energy_mean_of_both_faces_J_per_m2": 1.44, "first_layer_above_highest_ceramic_atom_angstrom": 1.53, "first_layer_to_nearest_ceramic_atom": {"Ni–O": {"least_angstrom": 1.88, "mean_angstrom": 2.33, "film_atoms": 17, "film_atoms_near_the_least": 11, "near_means_within_angstrom": 0.35}, "Ni–Hf": {"least_angstrom": 3.04, "mean_angstrom": 3.49, "film_atoms": 17, "film_atoms_near_the_least": 8, "near_means_within_angstrom": 0.35}, "Ni–Ge": {"least_angstrom": 2.36, "mean_angstrom": 3.23, "film_atoms": 17, "film_atoms_near_the_least": 2, "near_means_within_angstrom": 0.35}}, "in_the_top_angstrom_of_a_cell_of_the_bare_face": "2 O, 1 Ge and 1 Hf", "area_angstrom2": 93.9, "film_principal_strains": [-0.041, -0.041], "angle_as_laid_between_film_shortest_in_plane_bond_and_face_shortest_repeat_degrees": 14.0, "k_mesh": [3, 3, 1], "electron_barrier_with_HSE06_edges_eV": 2.07, "ceramic_HSE06_gap_on_its_mesh_eV": 6.27, "barrier_range_over_the_middle_atoms_eV": 0.29, "barrier_definition": "The bulk's HSE06 conduction edge, lined up on the electrostatic potential at the slab's middle atoms, less the slab's r²SCAN+rVV10 Fermi level. The range is the span of those atoms' line-ups. That span is between single sites of a thin, relaxed slab, and isn't the mean's error. In 173 test designs the innermost atoms alone moved the mean by at most about 0.25 eV.", "bulk_HSE06_and_r2SCAN_edges_seconds_on_16_CPUs": 67, "crystals": ["HfGeO₄ is indexed in I41/a, with a = 4.846 Å, c = 10.479 Å, as DFT relaxed it. It started from the Crystallography Open Database's entry 1001684, which PET-MAD relaxed first."], "structure_relaxed_by_PET_MAD": {"cell_angstrom": [[9.691, 0.0, 0.0], [0.0, 9.691, 0.0], [0.0, 0.0, 27.921]], "elements": ["O", "O", "O", "O", "O", "O", "O", "O", "Hf", "Hf", "Hf", "Hf", "Ge", "Ge", "Ge", "Ge", "O", "O", "O", "O", "O", "O", "O", "O", "O", "O", "O", "O", "O", "O", "O", "O", "Ge", "Ge", "Ge", "Ge", "Hf", "Hf", "Hf", "Hf", "O", "O", "O", "O", "O", "O", "O", "O", "O", "O", "O", "O", "O", "O", "O", "O", "Hf", "Hf", "Hf", "Hf", "Ge", "Ge", "Ge", "Ge", "O", "O", "O", "O", "O", "O", "O", "O", "O", "O", "O", "O", "O", "O", "O", "O", "Hf", "Hf", "Hf", "Hf", "Ge", "Ge", "Ge", "Ge", "O", "O", "O", "O", "O", "O", "O", "O", "Ni", "Ni", "Ni", "Ni", "Ni", "Ni", "Ni", "Ni", "Ni", "Ni", "Ni", "Ni", "Ni", "Ni", "Ni", "Ni", "Ni", "Ni", "Ni", "Ni", "Ni", "Ni", "Ni", "Ni", "Ni", "Ni", "Ni", "Ni", "Ni", "Ni", "Ni", "Ni", "Ni", "Ni", "Ni", "Ni", "Ni", "Ni", "Ni", "Ni", "Ni", "Ni", "Ni", "Ni", "Ni", "Ni", "Ni", "Ni", "Ni", "Ni", "Ni", "Ni", "Ni", "Ni", "Ni", "Ni", "Ni", "Ni", "Ni", "Ni", "Ni", "Ni", "Ni", "Ni", "Ni", "Ni", "Ni", "Ni"], "positions_angstrom": [[1.046, 1.183, 5.5], [1.046, 6.029, 5.5], [5.892, 1.183, 5.5], [5.892, 6.029, 5.5], [3.799, 3.662, 5.5], [3.799, 8.507, 5.5], [8.645, 3.662, 5.5], [8.645, 8.507, 5.5], [2.423, 4.845, 6.467], [2.423, 9.691, 6.467], [7.268, 4.845, 6.467], [7.268, 9.691, 6.467], [0.0, 2.422, 6.219], [0.0, 7.268, 6.219], [4.846, 2.422, 6.219], [4.846, 7.268, 6.219], [1.24, 3.304, 7.172], [1.24, 8.15, 7.172], [6.086, 3.304, 7.172], [6.086, 8.15, 7.172], [3.606, 1.541, 7.172], [3.606, 6.387, 7.172], [8.451, 1.541, 7.172], [8.451, 6.387, 7.172], [3.52, 4.006, 8.188], [3.52, 8.852, 8.188], [8.366, 4.006, 8.188], [8.366, 8.852, 8.188], [1.326, 0.839, 8.188], [1.326, 5.685, 8.188], [6.171, 0.839, 8.188], [6.171, 5.685, 8.188], [9.691, 9.691, 9.004], [9.691, 4.846, 9.004], [4.846, 9.691, 9.004], [4.846, 4.846, 9.004], [2.423, 2.423, 9.004], [2.423, 7.268, 9.004], [7.268, 2.423, 9.004], [7.268, 7.268, 9.004], [4.01, 1.3, 9.866], [4.01, 6.145, 9.866], [8.856, 1.3, 9.866], [8.856, 6.145, 9.866], [0.836, 3.546, 9.866], [0.836, 8.392, 9.866], [5.682, 3.546, 9.866], [5.682, 8.392, 9.866], [1.596, 1.328, 10.836], [1.603, 6.191, 10.831], [6.397, 1.297, 10.791], [6.41, 6.149, 10.784], [3.24, 3.496, 10.831], [3.247, 8.361, 10.834], [8.125, 3.54, 10.783], [8.138, 8.391, 10.791], [9.723, 2.481, 11.635], [9.724, 7.317, 11.631], [4.811, 2.368, 11.63], [4.81, 7.206, 11.637], [2.421, 9.689, 11.64], [2.419, 4.842, 11.626], [7.266, 9.688, 11.586], [7.265, 4.843, 11.58], [3.758, 0.751, 12.517], [3.781, 5.572, 12.464], [8.491, 0.955, 12.467], [8.52, 5.784, 12.446], [1.059, 4.112, 12.466], [1.087, 8.936, 12.52], [6.011, 3.904, 12.447], [6.041, 8.737, 12.471], [1.149, 1.728, 13.598], [1.172, 6.564, 13.627], [5.997, 1.504, 13.471], [5.979, 6.346, 13.432], [3.665, 3.122, 13.633], [3.701, 7.959, 13.585], [8.549, 3.347, 13.43], [8.534, 8.187, 13.467], [9.655, 9.847, 14.103], [9.628, 5.022, 14.126], [4.872, 9.539, 14.111], [4.895, 4.668, 14.126], [2.325, 2.554, 14.817], [2.518, 7.134, 14.799], [7.293, 2.417, 14.24], [7.234, 7.278, 14.237], [1.312, 4.077, 15.143], [1.053, 9.275, 15.594], [6.38, 3.64, 15.143], [6.316, 8.429, 15.254], [3.724, 0.417, 15.565], [3.51, 5.606, 15.14], [8.214, 1.267, 15.253], [8.144, 6.056, 15.144], [16.023, 3.446, 17.032], [13.737, 2.905, 17.088], [11.524, 2.239, 17.091], [9.243, 1.719, 17.02], [16.666, 1.148, 17.066], [15.514, 5.727, 17.178], [13.253, 5.183, 16.978], [10.902, 4.5, 16.977], [8.637, 3.96, 17.178], [14.903, 7.967, 17.029], [12.621, 7.44, 17.08], [10.408, 6.774, 17.099], [17.813, 6.24, 17.034], [14.411, 0.66, 17.096], [12.083, 9.687, 16.879], [9.739, 9.025, 17.108], [17.17, 8.542, 17.049], [17.483, 2.546, 18.881], [15.212, 2.018, 18.851], [12.92, 1.422, 18.877], [10.652, 0.832, 18.841], [8.372, 0.259, 18.86], [16.918, 4.844, 18.888], [14.615, 4.289, 18.867], [12.348, 3.718, 18.854], [10.084, 3.097, 18.861], [16.354, 7.141, 18.879], [14.06, 6.586, 18.861], [11.799, 5.965, 18.854], [9.532, 5.394, 18.869], [15.769, 9.426, 18.86], [13.492, 8.851, 18.838], [11.227, 8.259, 18.878], [8.93, 7.668, 18.854], [16.063, 3.416, 20.688], [13.782, 2.846, 20.688], [11.502, 2.276, 20.688], [9.222, 1.706, 20.688], [16.633, 1.136, 20.688], [15.493, 5.697, 20.688], [13.212, 5.127, 20.688], [10.932, 4.556, 20.688], [8.652, 3.986, 20.688], [14.922, 7.977, 20.688], [12.642, 7.407, 20.688], [10.362, 6.837, 20.688], [17.773, 6.267, 20.688], [14.352, 0.566, 20.688], [12.072, 9.687, 20.688], [9.792, 9.117, 20.688], [17.203, 8.547, 20.688], [17.488, 2.561, 22.421], [15.208, 1.991, 22.421], [12.927, 1.421, 22.421], [10.647, 0.851, 22.421], [8.367, 0.281, 22.421], [16.918, 4.842, 22.421], [14.638, 4.271, 22.421], [12.357, 3.701, 22.421], [10.077, 3.131, 22.421], [16.348, 7.122, 22.421], [14.067, 6.552, 22.421], [11.787, 5.982, 22.421], [9.507, 5.412, 22.421], [15.778, 9.402, 22.421], [13.497, 8.832, 22.421], [11.217, 8.262, 22.421], [8.937, 7.692, 22.421]]}, "structure_relaxed_by_DFT": {"cell_angstrom": [[9.691, 0.0, 0.0], [0.0, 9.691, 0.0], [0.0, 0.0, 27.921]], "elements": ["O", "O", "O", "O", "O", "O", "O", "O", "Hf", "Hf", "Hf", "Hf", "Ge", "Ge", "Ge", "Ge", "O", "O", "O", "O", "O", "O", "O", "O", "O", "O", "O", "O", "O", "O", "O", "O", "Ge", "Ge", "Ge", "Ge", "Hf", "Hf", "Hf", "Hf", "O", "O", "O", "O", "O", "O", "O", "O", "O", "O", "O", "O", "O", "O", "O", "O", "Hf", "Hf", "Hf", "Hf", "Ge", "Ge", "Ge", "Ge", "O", "O", "O", "O", "O", "O", "O", "O", "O", "O", "O", "O", "O", "O", "O", "O", "Hf", "Hf", "Hf", "Hf", "Ge", "Ge", "Ge", "Ge", "O", "O", "O", "O", "O", "O", "O", "O", "Ni", "Ni", "Ni", "Ni", "Ni", "Ni", "Ni", "Ni", "Ni", "Ni", "Ni", "Ni", "Ni", "Ni", "Ni", "Ni", "Ni", "Ni", "Ni", "Ni", "Ni", "Ni", "Ni", "Ni", "Ni", "Ni", "Ni", "Ni", "Ni", "Ni", "Ni", "Ni", "Ni", "Ni", "Ni", "Ni", "Ni", "Ni", "Ni", "Ni", "Ni", "Ni", "Ni", "Ni", "Ni", "Ni", "Ni", "Ni", "Ni", "Ni", "Ni", "Ni", "Ni", "Ni", "Ni", "Ni", "Ni", "Ni", "Ni", "Ni", "Ni", "Ni", "Ni", "Ni", "Ni", "Ni", "Ni", "Ni"], "positions_angstrom": [[1.046, 1.183, 5.5], [1.046, 6.029, 5.5], [5.892, 1.183, 5.5], [5.892, 6.029, 5.5], [3.799, 3.662, 5.5], [3.799, 8.507, 5.5], [8.645, 3.662, 5.5], [8.645, 8.507, 5.5], [2.423, 4.845, 6.467], [2.423, 9.691, 6.467], [7.268, 4.845, 6.467], [7.268, 9.691, 6.467], [0.0, 2.422, 6.219], [0.0, 7.268, 6.219], [4.846, 2.422, 6.219], [4.846, 7.268, 6.219], [1.24, 3.304, 7.172], [1.24, 8.15, 7.172], [6.086, 3.304, 7.172], [6.086, 8.15, 7.172], [3.606, 1.541, 7.172], [3.606, 6.387, 7.172], [8.451, 1.541, 7.172], [8.451, 6.387, 7.172], [3.52, 4.006, 8.188], [3.52, 8.852, 8.188], [8.366, 4.006, 8.188], [8.366, 8.852, 8.188], [1.326, 0.839, 8.188], [1.326, 5.685, 8.188], [6.171, 0.839, 8.188], [6.171, 5.685, 8.188], [9.691, 9.691, 9.004], [9.691, 4.846, 9.004], [4.846, 9.691, 9.004], [4.846, 4.846, 9.004], [2.423, 2.423, 9.004], [2.423, 7.268, 9.004], [7.268, 2.423, 9.004], [7.268, 7.268, 9.004], [4.01, 1.3, 9.866], [4.01, 6.145, 9.866], [8.856, 1.3, 9.866], [8.856, 6.145, 9.866], [0.836, 3.546, 9.866], [0.836, 8.392, 9.866], [5.682, 3.546, 9.866], [5.682, 8.392, 9.866], [1.598, 1.322, 10.814], [1.606, 6.188, 10.809], [6.39, 1.29, 10.77], [6.407, 6.143, 10.768], [3.238, 3.5, 10.81], [3.244, 8.369, 10.813], [8.127, 3.548, 10.768], [8.144, 8.399, 10.771], [9.73, 2.481, 11.66], [9.73, 7.314, 11.662], [4.804, 2.372, 11.661], [4.801, 7.209, 11.661], [2.42, 9.69, 11.649], [2.42, 4.843, 11.628], [7.264, 9.688, 11.588], [7.264, 4.844, 11.59], [3.763, 0.746, 12.5], [3.789, 5.565, 12.44], [8.472, 0.968, 12.455], [8.509, 5.787, 12.443], [1.051, 4.122, 12.441], [1.076, 8.944, 12.502], [6.021, 3.901, 12.445], [6.054, 8.725, 12.459], [1.134, 1.711, 13.553], [1.148, 6.564, 13.59], [5.999, 1.493, 13.429], [5.965, 6.336, 13.407], [3.686, 3.124, 13.6], [3.708, 7.975, 13.545], [8.563, 3.352, 13.407], [8.524, 8.198, 13.427], [9.636, 9.846, 14.124], [9.636, 5.021, 14.152], [4.886, 9.539, 14.132], [4.888, 4.669, 14.153], [2.328, 2.525, 14.806], [2.51, 7.164, 14.793], [7.294, 2.419, 14.192], [7.23, 7.273, 14.194], [1.353, 4.074, 15.076], [1.084, 9.252, 15.529], [6.398, 3.628, 15.1], [6.335, 8.415, 15.226], [3.701, 0.426, 15.511], [3.47, 5.611, 15.07], [8.18, 1.27, 15.224], [8.13, 6.066, 15.101], [16.034, 3.45, 17.012], [13.765, 2.871, 17.13], [11.532, 2.266, 17.113], [9.273, 1.729, 17.009], [16.664, 1.145, 17.054], [15.52, 5.714, 17.216], [13.287, 5.146, 16.937], [10.878, 4.535, 16.94], [8.64, 3.967, 17.215], [14.888, 7.952, 17.013], [12.623, 7.415, 17.107], [10.389, 6.807, 17.139], [17.811, 6.23, 17.017], [14.428, 0.629, 17.068], [12.086, 9.689, 16.904], [9.737, 9.052, 17.081], [17.19, 8.538, 17.052], [17.488, 2.549, 18.873], [15.224, 2.005, 18.862], [12.931, 1.416, 18.87], [10.655, 0.84, 18.85], [8.377, 0.264, 18.859], [16.925, 4.84, 18.897], [14.625, 4.278, 18.868], [12.358, 3.724, 18.855], [10.089, 3.108, 18.863], [16.362, 7.133, 18.874], [14.068, 6.573, 18.862], [11.801, 5.958, 18.855], [9.533, 5.401, 18.869], [15.782, 9.418, 18.857], [13.505, 8.841, 18.847], [11.23, 8.265, 18.872], [8.934, 7.676, 18.866], [16.069, 3.415, 20.697], [13.789, 2.845, 20.697], [11.509, 2.275, 20.697], [9.228, 1.705, 20.697], [16.639, 1.135, 20.697], [15.499, 5.696, 20.697], [13.219, 5.126, 20.697], [10.939, 4.555, 20.697], [8.658, 3.985, 20.697], [14.929, 7.976, 20.697], [12.649, 7.406, 20.697], [10.368, 6.836, 20.697], [17.78, 6.266, 20.697], [14.359, 0.565, 20.697], [12.079, 9.686, 20.697], [9.798, 9.116, 20.697], [17.209, 8.546, 20.697], [17.494, 2.56, 22.43], [15.214, 1.99, 22.43], [12.934, 1.42, 22.43], [10.654, 0.85, 22.43], [8.373, 0.28, 22.43], [16.924, 4.84, 22.43], [14.644, 4.27, 22.43], [12.364, 3.7, 22.43], [10.084, 3.13, 22.43], [16.354, 7.121, 22.43], [14.074, 6.551, 22.43], [11.794, 5.98, 22.43], [9.513, 5.41, 22.43], [15.784, 9.401, 22.43], [13.504, 8.831, 22.43], [11.224, 8.261, 22.43], [8.943, 7.691, 22.43]]}, "notes_on_the_results": {"warnings": ["The ceramic's top, from which the height is taken, is at its highest O, and 0.38 Å above the bare face's. Of the atoms in its outer 1 Å, 2 of 8 O have risen by 0.36 to 0.38 Å, 2 of 4 Ge have risen by 0.36 to 0.37 Å and 2 of 4 Ge have sunk by 0.24 Å. The rest have kept their heights within 0.1 Å."]}, "run_times": ["search of a film's placings with PET-MAD (164 atoms): 222 s on 16 vCPUs (AMD EPYC).", "r²SCAN+rVV10 relaxation of a slab (164 atoms): 841 s on 60 vCPUs (AMD EPYC).", "r²SCAN+rVV10 relaxation of a slab, 4 runs (68 to 96 atoms): 74 to 918 s each on 16 vCPUs (AMD EPYC, Intel Xeon).", "r²SCAN+rVV10 levels of a slab (164 atoms): 260 s on 60 vCPUs (AMD EPYC)."]}